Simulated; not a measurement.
{"formula": "La5Sn2N2", "space_group": "P4/mmm", "property": "orbital make-up of the electronic states", "method": {"name": "r²SCAN+rVV10, with Löwdin's projections of the states", "program": "our DFT code", "known_error": "In our tests on 61 crystals, our DFT code and VASP agreed within 0.05 eV on a centre and 1 point on a share nine times in ten, but another choice of orbitals often changes a share by 10 to 60% of itself, and typically moves a centre by 0.1 eV, or by 0.3 for an early metal's d and 0.7 for a metal's p."}, "notes": ["Our DFT code projects the states on free atoms' orbitals, made orthogonal by Löwdin's method, and our own script averages over energy, so counts and shares are approximate.", "A shell's centre is the mean energy of the middle 80% of its filled states, over all its element's atoms, and its marks are the means around their 10% and 90% points. Its count includes its share of the bonds, so a formally empty shell has one too.", "What a shell has below the lowest energy that is counted, as in the 2s bands of N, O and F, is left out, so its count can be short.", "Energies are from the Fermi level, and states are counted down to −12 eV, or −17 for Sn 5s. A shell may have gaps between its marks, so its centre is a mean and needn't be a level. Weight in a distant band can pull a mark far out, and the centre too.", "Densities of states are of both spins, and are converged to about 5%, except beside narrow peaks and in dips. Those at the Fermi level are averaged over about 0.1 eV, so beside a steep edge they take in its tail.", "The rest of the states lies in shells that aren't named, such as most elements' outer s, or in no orbital, as between the atoms. Most metals' empty p shells aren't projected on, so their neighbours' counts and shares take in part of that weight.", "The d shell of La is wide enough to take in part of the neighbours' states, so its weight in the filled states and at the Fermi level can be too high.", "The f shell of La is empty in the free atom, so its count is mixed in from other states, and its weight in the filled states and at the Fermi level depends much on the projection.", "These states are calculated without spin–orbit coupling, which would split Sn 5p."], "structure": {"cell": {"a": 5, "c": 10.038}, "sites": [["La", "1a", 0, 0, 0], ["La", "4i", 0, 0.5, 0.2834], ["Sn", "1c", 0.5, 0.5, 0], ["Sn", "1d", 0.5, 0.5, 0.5], ["N", "2g", 0, 0, 0.2394]], "relaxed_in": "r²SCAN+rVV10", "starting_structure": "a calculated one from the Alexandria database"}, "values": {"filled_shells": {"La 5d": {"electrons_per_atom": 1.7, "centre_eV": -2.15, "lower_mark_eV": -5.0, "upper_mark_eV": -0.6}, "La 4f": {"electrons_per_atom": 0.2, "centre_eV": -1.98, "lower_mark_eV": -3.6, "upper_mark_eV": -0.7}, "Sn 5s": {"electrons_per_atom": 1.4, "centre_eV": -6.9, "lower_mark_eV": -7.2, "upper_mark_eV": -6.5}, "Sn 5p": {"electrons_per_atom": 3.1, "centre_eV": -1.49, "lower_mark_eV": -2.4, "upper_mark_eV": -0.8}, "N 2p": {"electrons_per_atom": 3.9, "centre_eV": -2.82, "lower_mark_eV": -3.8, "upper_mark_eV": -1.7}}, "states_at_the_fermi_level_per_eV_per_atom": 0.33, "mean_states_per_eV_per_atom_in_ranges_from_the_fermi_level": {"−1.5 to 0 eV": 0.55, "−0.3 to 0 eV": 0.26, "0 to 0.3 eV": 0.37, "0 to 1.5 eV": 0.74}, "shares_at_the_fermi_level_percent": {"La 5d": 77, "Sn 5p": 11, "La 4f": 7, "N 2p": 1, "the rest": 3}, "states_at_the_fermi_level_per_eV_per_atom_of_its_element": {"La 5d": 0.46, "La 4f": 0.042, "Sn 5s": 0.006, "Sn 5p": 0.17, "N 2p": 0.02}}, "ground_state": {"method": "r²SCAN+rVV10", "program": "our DFT code", "energy_above_hull_meV_per_atom": 43, "magnetic_order": "none"}, "notes_on_the_results": {"notes": ["Within 1.5 eV of the Fermi level the density of states, per eV and atom and averaged over about 0.1 eV, is highest (1.68) at the upper end of that range. Within 1.5 eV of the Fermi level it is lowest (0.12) at −0.50 eV."]}, "run_times": {"this_property": ["Our DFT code, r²SCAN+rVV10 single point with density of states (9 atoms, 196 k-points, 1,183-point k-mesh for the density of states): 18 s on 16 vCPUs (AMD EPYC)."]}}